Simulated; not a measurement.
{"formula": "K3NpO2F5", "space_group": "I4_1/amd", "property": "refractive index and optical absorption", "method": {"name": "r²SCAN by independent particles, moved to HSE06's gap, without excitons, local fields, phonons or spin–orbit coupling", "program": "dft", "known_error": "We have no test on magnets, and in our tests on 54 other crystals with direct gaps over 1.2 eV, it missed the refractive index measured below the gap by 3% on average."}, "notes": ["Spin–orbit coupling, which is left out, splits a partly filled f shell, and may change the gap and this spectrum markedly.", "The onsets share the error of HSE06's gap. We have no test on such magnets, and in our tests on four magnetic dioxides of actinides HSE06 missed the measured gap by 0.3 eV on average.", "Coordinates of k are in the reciprocal axes of the conventional cell.", "The remaining notes are on the crystal's structure and ground state.", "A partly filled 5f shell has several states in r²SCAN, and a calculation can end in one that is up to 0.1 eV per atom above the lowest, with another gap and another ranking of the magnetic orders.", "The ground state's moments on neptunium are the spins alone, without the orbital moments that spin–orbit coupling brings. The real moments on neptunium, and their order, may be quite different, or they may vanish.", "r²SCAN puts the filled 5f levels of neptunium too high and the empty ones too low, so the real gap may be much wider than r²SCAN's, as it was by 1.5 to 2 eV in our tests of three dioxides.", "With spin–orbit coupling a gap in r²SCAN is usually too narrow, so it needn't be nearer the real one than the gap without.", "r²SCAN can choose the wrong magnetic order, or give one to a crystal that really has none."], "caution": "Some of these results are doubtful; see the notes after them.", "values": {"refractive_index_at_long_wavelengths": 1.53, "electronic_permittivity": 2.34, "refractive_index_at_589_nm": 1.54, "refractive_index_at_589_nm_by_polarisation": {"across c": 1.57, "along c": 1.5}, "birefringence_at_long_wavelengths": 0.064, "birefringence_at_589_nm": 0.064, "abbe_number": 58, "onset_of_direct_absorption_at_1_per_μm_eV": 5.81, "onset_above_band_gap_eV": 1.82, "onset_of_direct_absorption_at_10_per_μm_eV": 5.89, "direct_absorption_at_589_nm_per_μm": 0, "efficiency_of_an_ideal_solar_cell_0.5_μm_thick_by_direct_absorption_percent": 0.0}, "structure": {"origin_choice": 2, "cell": {"a": 9.171, "c": 18.069}, "sites": [["K", "4a", 0, 0.75, 0.125], ["K", "4b", 0, 0.25, 0.375], ["K", "16f", 0.2067, 0, 0], ["Np", "8e", 0, 0.25, 0.1475], ["O", "16h", 0, 0.0542, 0.6014], ["F", "8e", 0, 0.25, 0.0196], ["F", "16h", 0, 0.0184, 0.1032], ["F", "16h", 0, 0.1023, 0.2458]], "relaxed_in": "r²SCAN", "starting_structure": "a calculated one from the Materials Project"}, "ground_state": {"method": "r²SCAN", "program": "dft", "energy_above_hull_meV_per_atom": 0, "magnetic_order": "ferromagnetic", "kind_of_order_is_decided_in_this_method": false}, "notes_on_the_results": {"notes": ["Every transition is moved up by 2.57 eV, which makes the least direct gap 4.00 eV, as in HSE06. That is also its band gap, to within 0.02 eV.", "The transition across r²SCAN's least direct gap, at the zone-boundary point k = (0, 0, 1), is forbidden or nearly so: its Kane energy 2|p|²/m is under 0.01 eV. No transition at that point up to 3.0 eV higher has a mean Kane energy of 1 eV.", "Direct absorption that is under 1 per μm, but can still matter in a thick piece, begins at the least direct gap of 4.00 eV.", "The polarisations' onsets lie close together: their spread, from where one reaches 1 per μm to where all do, is 0.08 eV.", "Up to 11 eV, the mean ε₂, smoothed by 0.1 eV, has 5 peaks, of which the lowest in energy and the most prominent are 1.2 at 6.6 eV, 0.79 at 7.2 eV, 2.1 at 8.1 eV and 1.4 at 10.1 eV.", "The shift exceeds the gap that it corrects, so the strength of the absorption near the edge is uncertain. Where that absorption is strong, the index is uncertain too, even at long wavelengths. In a magnet one shift for all transitions is crude, and those within an ion's own shell, which colour many such crystals, are missing. With Np, spin–orbit coupling could lower the edge by anything from almost nothing to about 1.2 eV, and no value from this spectrum is corrected for that. If p, d or f levels of Np form a band edge, spin–orbit coupling mixes them, which can brighten a weak or forbidden transition, though not one that parity forbids. r²SCAN misplaces the f levels of Np, so the transitions from or to them are unreliable.", "The remaining notes are on the crystal's structure and ground state.", "The magnetic order is undecided, since the lowest states are too close to rank with confidence.", "The ground state's band edges weren't searched for again with spin–orbit coupling, so its gap with that may be too wide."]}, "run_times": {"this_property": ["HSE06 single point with band energies, 2 runs (44 atoms, 16 k-points, bands at 2 k-points, spin-polarised): 4.5 to 7.0 min each on 32 vCPUs (AMD EPYC).", "PBEsol+U single point, 2 runs (44 atoms, 9 k-points, spin-polarised): 40 to 41 s each on 4 vCPUs (AMD EPYC).", "PBEsol+U search for the lowest filling of the orbitals (44 atoms, 9 k-points, spin-polarised, light settings): 2.6 min on 4 vCPUs (AMD EPYC).", "r²SCAN single point with independent-particle optics, 2 runs (44 atoms, 64 k-points, spin-polarised): 85 s (1 k-point for the optics, 107 empty bands) and 22 min (200 empty bands, k·p interpolation between the k-points) on 16 vCPUs (AMD EPYC).", "Together these used 13 vCPU-hours."]}}